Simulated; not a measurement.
{"formula": "MgCoP2O7", "space_group": "P-1", "property": "effective masses", "method": {"name": "r²SCAN+U without spin–orbit coupling or phonons, as the bare bands' conductivity masses, averaged over each edge's carriers at 300 K", "program": "The DFT code and BoltzTraP2 26.3.1"}, "notes": ["A carrier's mass is the harmonic mean over directions.", "The distance to the next band is the least at one k-point, among the states within 0.1 eV of the edge.", "The moments are held in their order, which a real crystal may have lost at 300 K. Another order, even of nearly the same energy, can halve or double a heavy mass.", "Values are capped at 50 mₑ. A heavier mass is only rough, and the interpolation's noise can make it far too light.", "These masses can depend strongly on the U, and with the same U two codes differed by a quarter in one of our tests. Real carriers in such a crystal may hop as small polarons, which are left out.", "The remaining notes are on the crystal's structure and ground state.", "In our tests on oxides, the gap in r²SCAN with a U missed measured ones by 0.5 eV on average, and was about as often too wide as too narrow.", "r²SCAN+U can choose the wrong magnetic order, or give one to a crystal that really has none."], "caution": "Some of these results are doubtful; see the notes after them.", "values": {"electron_mass_mₑ": "over 50", "electron_masses_by_direction_mₑ": {"at 17° from [11−1]": "over 50", "at 20° from the normal to the bc plane": "over 50", "at 13° from [011]": "over 50"}, "electron_density_of_states_mass_mₑ": 32, "effective_density_of_conduction_states_at_300_K_per_cm3": 4.6e+21, "distance_to_the_next_conduction_band_of_its_spin_eV": 0.0, "hole_mass_mₑ": 29, "hole_masses_by_direction_mₑ": {"at 19° from a": 16, "at 22° from [01−1]": 36, "at 24° from the normal to the ab plane": "over 50"}, "hole_density_of_states_mass_mₑ": 14, "effective_density_of_valence_states_at_300_K_per_cm3": 1.4e+21, "distance_to_the_next_valence_band_of_its_spin_eV": 0.11}, "structure": {"cell": {"a": 6.18, "b": 6.538, "c": 6.917, "alpha": 79.02, "beta": 64.9, "gamma": 80.34}, "sites": [["Mg", "2i", 0.2006, 0.1565, 0.3742], ["Co", "2i", 0.4094, 0.3156, 0.6962], ["P", "2i", 0.1409, 0.6322, 0.1973], ["P", "2i", 0.2644, 0.8269, 0.7463], ["O", "2i", 0.0961, 0.9258, 0.6392], ["O", "2i", 0.0958, 0.7606, 0.9896], ["O", "2i", 0.1144, 0.3386, 0.6258], ["O", "2i", 0.222, 0.4084, 0.1547], ["O", "2i", 0.3129, 0.7479, 0.2274], ["O", "2i", 0.4119, 0.6328, 0.6476], ["O", "2i", 0.4392, 0.976, 0.7311]], "relaxed_in": "r²SCAN+U (U = 2.3 eV on Co)", "starting_structure": "a calculated one from the Materials Project"}, "ground_state": {"method": "r²SCAN+U", "program": "dft", "energy_above_hull_meV_per_atom": 34, "magnetic_order": "antiferromagnetic"}, "notes_on_the_results": {"notes": ["Electrons: 240 mₑ at 17° from [11−1], 440 at 20° from the normal to the bc plane and 800 at 13° from [011], with a harmonic mean of 390. Their density-of-states mass, with all bands and valleys, is 32.2 mₑ. At the edge's own wavevector, the next band of its spin lies 0.03 eV higher. Among the states within 0.1 eV of the edge, that vertical distance falls to zero.", "Holes: 15.8 mₑ at 19° from a, 35.8 at 22° from [01−1] and 85 at 24° from the normal to the ab plane, with a harmonic mean of 29.1. Their density-of-states mass, with all bands and valleys, is 14.4 mₑ. At the edge's own wavevector, the next band of its spin lies 0.19 eV lower. Among the states within 0.1 eV of the edge, that vertical distance falls to about 0.11 eV.", "The magnetic cell is twice as large as the crystal's primitive cell. That folds the bands, so the next band can be the same one, brought from another wavevector.", "The remaining notes are on the crystal's structure and ground state.", "Another structure of this formula, one from the Materials Project in space group P-1 too but with its atoms arranged differently, lies 34 meV per atom below the crystal."], "on_the_method": {"known_error": "We have no test on magnets or on bands as narrow as its electrons' and holes', whose masses depend strongly on the functional and the U, and whose real carriers often hop as small polarons."}}, "run_times": {"this_property": ["r²SCAN+U single point with band energies, 7 runs (44 atoms, 90 k-points, spin-polarised): from 32 s (bands at 2 k-points) to 2.4 min (bands at 160 k-points) on 16 vCPUs (AMD EPYC), summing to 12 min.", "BoltzTraP2, band interpolation and Boltzmann transport (44 atoms, 16 bands, 117 irreducible k-points): 7 s on 4 vCPUs (AMD EPYC).", "Together these used 3.2 vCPU-hours."]}}